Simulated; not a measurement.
{"formula": "YAu", "space_group": "Pm-3m", "property": "phonon-limited electrical resistivity", "method": {"name": "An attempt at harmonic phonons and their coupling to the electrons by linear response in PBEsol, with spin–orbit coupling", "program": "dft", "known_error": "In our tests on 16 heavy metals it gave 0.6 to 1.3 times the measured resistivities, and typically 0.85 times."}, "notes": ["The second relaxation has no spin–orbit coupling.", "It's in PBEsol since we don't run r²SCAN's linear response with spin–orbit coupling.", "The remaining notes are on the crystal's structure and ground state.", "A real form can lie above another if it is made at high pressure or temperature. DFT can also misrank two forms, as r²SCAN puts rutile above anatase, and hcp Co above bcc."], "structure": {"cell": {"a": 3.585}, "sites": [["Y", "1a", 0, 0, 0], ["Au", "1b", 0.5, 0.5, 0.5]], "relaxed_in": "r²SCAN", "starting_structure": "a measured one from the Crystallography Open Database"}, "values": {"resistivity_300K_microohm_cm": null}, "ground_state": {"method": "r²SCAN", "program": "dft", "energy_above_hull_meV_per_atom": 41, "magnetic_order": "none"}, "notes_on_the_results": {"notes": ["No value is given. In PBEsol it has an imaginary harmonic phonon, of 2.2i meV at q = (0.5, 0.5, 0) in the reciprocal axes of the cell that is given. The crystal may distort, or be held by its atoms' own motion, or the functional may be wrong. A mode this small can also come from too few k-points. Over the two modes of that frequency, Au has 88% of the atoms' mean square displacement and Y 12%. Of the mean square motion between Au and its nearest neighbours (Y), 12% is along the bonds and the rest across them. There were 3 runs, in which the phonons' mesh, the k-points and the Fermi surface's mesh stood for supercells of the following widths. At 15, 45 and 121 Å, some phonons came out imaginary between the calculated wavevectors. At 18, 53 and 135 Å, the same happened. At 20, 40 and 141 Å, a calculated phonon was imaginary, at 2.2i meV. For the linear response, the crystal was first relaxed again in PBEsol, where its volume is 2.9% smaller.", "The remaining notes are on the crystal's structure and ground state.", "The crystal lies 41 meV per atom above another structure of this formula, one from the Materials Project in space group Cmcm."]}, "run_times": {"this_property": ["PBEsol single point (2 atoms, 256 k-points): 3 s on 4 vCPUs (Intel Xeon).", "PBEsol relaxation, 2 runs (2 atoms): 7 s (2,048 k-points, 5 steps) and 10 s (4,394 k-points, 4 steps) on 4 vCPUs (Intel Xeon).", "PBEsol+SOC DFPT electron–phonon coupling with its ground state, Boltzmann resistivity and Eliashberg equations, completed despite an imaginary phonon, 3 runs (2 atoms): from 2.4 min (1,024 k-points, 128-point q-mesh, 43,904-point fine k- and q-mesh) to 3.0 min (1,458 k-points, 54-point q-mesh, 27,648-point fine k- and q-mesh) on 60 vCPUs (Intel Xeon), summing to 8.0 min.", "Together these used 8.0 vCPU-hours."]}}